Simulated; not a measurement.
{"formula": "RbLiMoO4", "space_group": "Cc", "property": "large polarons", "method": {"name": "r²SCAN, by Fröhlich's model and Feynman's solution of it, from the band masses, the Born charges and the vibrations at Γ", "program": "dft", "known_error": "In our tests on six simple semiconductors and halides, the electrons' coupling lay within 20% of the value that follows from measurements in five (listed by Devreese, arXiv:cond-mat/0004497) and was half of it in CuCl (whose measured phonon we took from memory), and holes, edges of d or f bands and compounds of Pb, Bi or Po weren't tested."}, "notes": ["Masses are in electron masses, at the polar phonons' energy from each band edge, and α is the Fröhlich coupling. The model leaves out short-range forces, which can trap a carrier whatever its α.", "Here k is in the reciprocal vectors of the cell that is given.", "The remaining notes are on the crystal's structure and ground state.", "In a wide-gap oxide of Ti, V, Nb, Ta, Mo or W, the gap in r²SCAN is typically 0 to 15% below the measured edge of absorption, by our tests."], "caution": "Some of these results are doubtful; see the notes after them.", "structure": {"cell": {"a": 9.717, "b": 5.668, "c": 10.034, "beta": 111.07}, "sites": [["Rb", "4a", 0, 0.2187, 0], ["Li", "4a", 0.1194, 0.2407, 0.3708], ["Mo", "4a", 0.2444, 0.2499, 0.7468], ["O", "4a", 0.1152, 0.0594, 0.7783], ["O", "4a", 0.2022, 0.4546, 0.2739], ["O", "4a", 0.236, 0.2118, 0.5693], ["O", "4a", 0.4243, 0.1851, 0.8661]], "relaxed_in": "r²SCAN", "starting_structure": "a calculated one from the Materials Project"}, "values": {"electron_frohlich_coupling": null, "electron_polaron_binding_meV": null, "electron_polaron_mass_m_e": null, "hole_frohlich_coupling": null, "hole_polaron_binding_meV": null, "hole_polaron_mass_m_e": null, "mean_longitudinal_polar_phonon_meV": 39}, "ground_state": {"method": "r²SCAN", "program": "dft", "energy_above_hull_meV_per_atom": 0, "magnetic_order": "none"}, "notes_on_the_results": {"notes": ["ε∞ is 2.53 and ε₀ is 5.33, and 1/ε∞ − 1/ε₀, as a mean over directions, is 0.207. The longitudinal polar modes that screen most lie between 13 and 114 meV. One mean stands for them only roughly.", "Electrons, at a point near k = (0.06, 0.64, 0): the conductivity mass is 6.4, and α uses ⟨√m⟩² = 9.6. Summed over the polar modes, α is 13.40, and with a mean phonon of 39 meV the length √(ħ/2mω) is 3.2 Å. The polaron is bound by 856 meV, and its mass is 11000. With the band's anisotropy, the coupling is taken to add to the polaron's mass as α = 17.96 would in a round band. By direction and band, the masses run from about 2.9 to 23 or more, so one mass stands for them only roughly. The polaron's binding and mass are unsure, since so strongly coupled a carrier may well trap itself and hop, which a large polaron's model doesn't describe. None of these numbers for the electrons counts as a value, since in r²SCAN another valley at a point near k = (0.4, 0.55, −0.27), or a flat stretch of the band, lies within 0.05 eV of their edge, and the model leaves that out.", "Holes, at the zone-boundary point k = (1, 0, 0): the conductivity mass is 4.9, and α uses ⟨√m⟩² = 6.1. Summed over the polar modes, α is 10.80, and with a mean phonon of 39 meV the length √(ħ/2mω) is 4.0 Å. The polaron is bound by 592 meV, and its mass is 3000. With the band's anisotropy, the coupling is taken to add to the polaron's mass as α = 14.12 would in a round band. By direction and band, the masses run from about 2.1 to 22 or more, so one mass stands for them only roughly. The polaron's binding and mass are unsure, since so strongly coupled a carrier may well trap itself and hop, which a large polaron's model doesn't describe. None of these numbers for the holes counts as a value, since in r²SCAN another valley at Γ, or a flat stretch of the band, lies within 0.05 eV of their edge, and the model leaves that out."]}, "run_times": {"this_property": ["r²SCAN DFPT Γ-point phonons, permittivity and Born charges with their ground state (14 atoms, 32 k-points, further k-points of its own for the field's response): 32 s on 16 vCPUs (AMD EPYC).", "r²SCAN single point with band energies, 2 runs (14 atoms, 32 k-points): 13 s (bands at 105 k-points) and 20 s (bands at 393 k-points) on 16 vCPUs (AMD EPYC).", "r²SCAN single point with band energies, 5 runs (14 atoms, 32 k-points): from 11 s (bands at 1 k-point) to 17 s (bands at 20 k-points) on 4 vCPUs (AMD EPYC), summing to 71 s.", "Together these used 22 vCPU-minutes."]}}